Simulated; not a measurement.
{"formula": "Zr4SnC2Sb", "space_group": "P-6m2", "property": "relaxed structure and formation energy", "method": {"name": "r²SCAN", "program": "dft", "known_error": "On alloys and other crystals with few anions or none in our tests, it missed measured formation enthalpies by 0.05 eV per atom and volumes by 1.5% on average. Its competing phases and elements may have used any of our builds. Put on one zero, their energies agreed within 0.13 meV per atom in nine of ten, but about one magnetic run in fifty ended in another state."}, "notes": ["A learned potential took the relaxation's first steps, and DFT finished it. No distortion of lower symmetry was looked for, except any that an order of spins or orbitals brings, so the crystal may be unstable against one.", "The values with spin–orbit coupling rest on a further run, with no atom moved. All the others leave it out.", "The hull is built from a list of measured and predicted phases of these elements, in the same method. Most of those were relaxed by a learned potential and then loosely by DFT, which in a few left the potential's cell as it was.", "In our tests the cohesive energies of 22 transition metals missed by 0.4 eV per atom on average, and a compound carries its elements' errors in proportion.", "The states at the Fermi level are averaged over about 0.1 eV.", "A label such as Zr1 counts that element's sites, in the structure's order.", "Our list of phases has no other structure of this formula, so none was compared.", "r²SCAN puts grey tin, the reference for Sn, about 0.1 eV per atom too far below white tin, the metal (against the real difference in Mehl et al., arXiv:2010.07168). So a metal's formation energy can be about 0.1 eV too high for each Sn atom, as our fit to measured intermetallics also finds, with a wide scatter. That changes its energy above the hull only where elemental Sn is a competing phase."], "structure": {"cell": {"a": 3.415, "c": 14.297}, "sites": [["Zr", "2g", 0, 0, 0.3405], ["Zr", "2h", "1/3", "2/3", 0.1677], ["Sn", "1a", 0, 0, 0], ["C", "2i", "2/3", "1/3", 0.2537], ["Sb", "1d", "1/3", "2/3", 0.5]], "relaxed_in": "r²SCAN", "before_relaxation": {"source": "a calculated one from the Open Quantum Materials Database", "space_group": "P-6m2", "cell": {"a": 3.411, "c": 14.436}, "sites": [["Zr", "2g", 0, 0, 0.3399], ["Zr", "2h", "1/3", "2/3", 0.1675], ["Sn", "1a", 0, 0, 0], ["C", "2i", "2/3", "1/3", 0.253], ["Sb", "1d", "1/3", "2/3", 0.5]]}}, "values": {"formation_energy_eV_per_atom": -0.887, "energy_above_hull_meV_per_atom": 30, "cohesive_energy_eV_per_atom": 6.36, "band_gap_eV": 0.0, "states_at_fermi_level_per_eV_per_atom": 0.48, "unenhanced_sommerfeld_coefficient_mJ_per_K2_per_mol_of_atoms": 1.14, "density_g_per_cm3": 7.24, "volume_Å3_per_atom": 18.05, "magnetic_order": "none", "formation_energy_with_spin_orbit_eV_per_atom": -0.888, "band_gap_with_spin_orbit_eV": 0.0, "states_at_fermi_level_with_spin_orbit_per_eV_per_atom": 0.49, "dimensions_of_bonding": 3, "is_polar": false, "nearest_neighbours_Å": {"Zr–C": 2.32, "Zr–Sb": 3.01, "Zr–Sn": 3.1}, "neighbours": {"Zr1": "3 C at 2.33 Å, 3 Sb at 3.01 Å and 9 Zr (3 at 3.16 and 6 at 3.42 Å)", "Zr2": "3 C at 2.32 Å, 3 Sn at 3.10 Å and 9 Zr (3 at 3.16 and 6 at 3.42 Å)", "Sn": "6 Zr at 3.10 Å and 6 Sn at 3.42 Å [anticuboctahedron]", "C": "6 Zr (3 at 2.32 and 3 at 2.33 Å) [CZr₆ octahedron, angles 86 to 95°]", "Sb": "6 Zr at 3.01 Å and 6 Sb at 3.42 Å [anticuboctahedron]"}, "lowest_mixture_of_other_formulas": [{"formula": "Zr3SnC2", "space_group": "P6_3/mmc", "share_of_atoms": 0.75, "formation_energy_eV_per_atom": -0.951, "structure_is_by_analogy": true}, {"formula": "ZrSb", "space_group": "Cmcm", "share_of_atoms": 0.25, "formation_energy_eV_per_atom": -0.814, "structure_is_from": "the Materials Project"}], "energy_above_that_mixture_meV_per_atom": 30}, "notes_on_the_results": {"notes": ["Through its 3 C, each Zr shares edges with 3 Zr, and corners with 9 Zr (Zr–C–Zr 94 to 180°). That count leaves out Sn and Sb.", "The formation energy is relative to ω-Zr (lower in r²SCAN than its usual form), grey Sn, graphite and rhombohedral Sb.", "No lower state came from starting with parallel spins."]}, "run_times": {"relaxation_and_ground_state": ["The learned potential PET-MAD, first guess at the structure, which DFT may not use (8 atoms): 10 s on 4 vCPUs (Intel Xeon).", "r²SCAN single point, 5 runs (8 atoms): from 8 s (300 k-points, light settings) to 22 s (900 k-points) on 4 vCPUs (Intel Xeon), summing to 73 s.", "r²SCAN relaxation (8 atoms, 363 k-points, 5 steps): 19 s on 4 vCPUs (Intel Xeon).", "r²SCAN single point with band energies (8 atoms, 432 k-points, bands at 144 k-points): 37 s on 4 vCPUs (Intel Xeon).", "r²SCAN single point with density of states (8 atoms, 162 k-points, 1,296-point k-mesh for the density of states): 31 s on 4 vCPUs (Intel Xeon).", "r²SCAN+SOC single point with density of states (8 atoms, 162 k-points, 1,296-point k-mesh for the density of states): 15 s on 16 vCPUs (AMD EPYC).", "Together these used 15 vCPU-minutes."]}}